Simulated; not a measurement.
{"formula": "Fr2KZrOF5", "space_group": "I4mm", "property": "spin–orbit splittings at the band edges", "method": {"name": "r²SCAN with spin–orbit coupling", "program": "dft", "known_error": "In our tests on 11 semiconductors with no atom heavier than tellurium, r²SCAN's split-off energies were typically 5% under the measured ones (in Carrier and Wei, arXiv:cond-mat/0403409), while its gaps are usually too narrow, and its spin splittings have had only one test against measurement (Sakano et al., arXiv:1205.3005)."}, "notes": ["The bands, and so the gap, were made self-consistent with spin–orbit coupling, with no atom moved.", "Coordinates of k are in the reciprocal axes of the conventional cell.", "The remaining notes are on the crystal's structure and ground state.", "Nearly all the compounds of Fr from which the hull is built are copies of like elements' compounds, so a missing competing phase is likelier than usual.", "The gap of a halide in r²SCAN is typically 25 to 35% too narrow, by our tests."], "structure": {"cell": {"a": 6.62, "c": 9.424}, "sites": [["Fr", "4b", 0, 0.5, 0], ["K", "2a", 0, 0, 0.2438], ["Zr", "2a", 0, 0, 0.7633], ["O", "2a", 0, 0, 0.9607], ["F", "2a", 0, 0, 0.5275], ["F", "8c", 0.2205, 0.2205, 0.7399]], "relaxed_in": "r²SCAN", "starting_structure": "a guess, made by putting other elements into another crystal's structure, with its cell estimated from like compounds, by learned potentials and a fit to DFT's volumes"}, "values": {"r²SCAN_gap_without_the_coupling_eV": 5.36, "r²SCAN_gap_with_the_coupling_eV": 5.32, "valence_top_at": "near k = (0.01, 0.01, 1)", "conduction_bottom_at": "Γ", "valence_split_off_energy_eV": 0.1, "valence_spin_splitting_meV": 1, "valence_spin_splitting_coefficient_α_eV_Å": "under 0.05", "conduction_spin_splitting_meV": 0, "conduction_spin_splitting_coefficient_α_eV_Å": "under 0.05"}, "ground_state": {"method": "r²SCAN", "program": "dft", "energy_above_hull_meV_per_atom": 0, "magnetic_order": "none"}, "notes_on_the_results": {"notes": ["Without the coupling, the valence edge at the zone-boundary point k = (0, 0, 1) has three levels within 159 meV. With it, the second pair of levels there lies 41 meV lower than the first, and the third 210 meV lower. That fits one threefold level which the crystal field has split, with a split-off energy of 102 meV, though the levels' orbitals weren't examined.", "Without the coupling, the conduction edge isn't a threefold level that lies clear of the other bands, so it gets no split-off energy.", "Spins at the valence edge: the band's two branches lie 1.3 meV apart. The edge lies 0.014 Å⁻¹ from the zone-boundary point k = (0, 0, 1), where time reversal makes them meet, and under 1 meV higher than the band there. Near that point they have no splitting that is linear in k, or one with a coefficient under 0.05 eV Å. The fit gives about 0.047, which is too small to be resolved here.", "Spins at the conduction edge: the band's two branches lie within 1 meV of each other. Near Γ they have no splitting that is linear in k, or one with a coefficient under 0.05 eV Å. The fit gives about 0.044, which is too small to be resolved here."]}, "run_times": {"this_property": ["r²SCAN+SOC single point with band energies (10 atoms, 75 k-points, with a search for the band edges over many further k-points): 2.1 min on 16 vCPUs (Intel Xeon)."]}}